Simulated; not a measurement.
{"formula": "FrReF8", "space_group": "P4/nmm", "property": "relaxed structure and formation energy", "method": {"name": "r²SCAN", "program": "dft", "known_error": "On oxides and halides in our tests, it missed measured formation enthalpies by 0.07 eV per atom and volumes by 1% on average."}, "notes": ["The values with spin–orbit coupling rest on a further run, with no atom moved. All the others leave it out.", "The hull is built from a list of measured and predicted phases of these elements, in the same method. Most of those were relaxed by a learned potential and then loosely by DFT, which in a few left the potential's cell as it was.", "A label such as F1 counts that element's sites, in the structure's order.", "The formation energy is relative to bcc Fr (a calculated form, as the solid has never been made), hcp Re and F₂ molecules.", "Our list of phases has no other structure of this formula, so none was compared.", "Nearly all the compounds of Fr from which the hull is built are copies of like elements' compounds, so a missing competing phase is likelier than usual.", "Francium has no stable isotope, so this crystal is radioactive.", "The gap of a halide in r²SCAN is typically 25 to 35% too narrow, by our tests."], "structure": {"origin_choice": 2, "cell": {"a": 8.033, "c": 5.139}, "sites": [["Fr", "2a", 0.75, 0.25, 0], ["Re", "2c", 0.25, 0.25, 0.3846], ["F", "8i", 0.25, 0.0508, 0.5811], ["F", "8j", 0.1096, 0.1096, 0.1821]], "relaxed_in": "r²SCAN", "before_relaxation": {"source": "a guess, made by putting other elements into another crystal's structure, with its cell estimated from like compounds, by learned potentials and a fit to DFT's volumes", "space_group": "P4/nmm", "origin_choice": 2, "cell": {"a": 7.874, "c": 5.241}, "sites": [["Fr", "2a", 0.75, 0.25, 0], ["Re", "2c", 0.25, 0.25, 0.3913], ["F", "8i", 0.25, 0.0449, 0.585], ["F", "8j", 0.1054, 0.1054, 0.1911]]}}, "values": {"formation_energy_eV_per_atom": -2.474, "energy_above_hull_meV_per_atom": 0, "band_gap_eV": 2.27, "gap_is_direct": true, "least_direct_gap_eV": 2.27, "density_g_per_cm3": 5.62, "volume_Å3_per_atom": 16.58, "magnetic_order": "none", "formation_energy_with_spin_orbit_eV_per_atom": -2.465, "band_gap_with_spin_orbit_eV": 2.23, "least_direct_gap_with_spin_orbit_eV": 2.26, "dimensions_of_bonding": 3, "is_polar": false, "nearest_neighbours_Å": {"Re–F": 1.89, "Fr–F": 3.24}, "neighbours": {"Fr": "12 F at 3.24 Å [4 more F at 3.84 Å]", "Re": "8 F (4 at 1.89 and 4 at 1.90 Å) [ReF₈ square antiprism]", "F1": "1 Re at 1.89 Å and 1 Fr at 3.24 Å", "F2": "1 Re at 1.90 Å and 2 Fr at 3.24 Å"}, "lowest_mixture_of_other_formulas": [{"formula": "ReF7", "space_group": "P-1", "share_of_atoms": 0.8, "formation_energy_eV_per_atom": -2.246, "structure_is_from": "the Materials Project"}, {"formula": "FrF", "space_group": "Fm-3m", "share_of_atoms": 0.2, "formation_energy_eV_per_atom": -2.761, "structure_is_by_analogy": true}], "energy_above_that_mixture_meV_per_atom": -125}, "notes_on_the_results": {"notes": ["DFT reaches this structure both by itself and after a learned potential has taken the relaxation's first steps. No distortion of lower symmetry was looked for, except any that an order of spins or orbitals brings, so the crystal may be unstable against one.", "The relaxed crystal is itself among the listed phases, one built by analogy with a form of CsReF₈.", "No moments survive from a start with parallel spins.", "The band gap is direct, at Γ. The valence bands are as high at M, to within 0.01 eV."]}, "run_times": {"relaxation_and_ground_state": ["The learned potential PET-MAD, first guess at the structure, which DFT may not use (20 atoms): 12 s on 4 vCPUs (Intel Xeon).", "r²SCAN single point, 4 runs (20 atoms): from 10 s (16 k-points) to 68 s (45 k-points, spin-polarised) on 4 vCPUs (Intel Xeon), summing to 2.7 min.", "r²SCAN relaxation, 2 runs (20 atoms): 49 s (24 k-points, 4 steps) and 3.7 min (45 k-points, 12 steps) on 4 vCPUs (Intel Xeon).", "r²SCAN single point with band energies (20 atoms, 24 k-points, bands at 38 k-points): 7 s on 16 vCPUs (Intel Xeon).", "r²SCAN single point with band energies (20 atoms, 24 k-points, bands at 23 k-points): 28 s on 4 vCPUs (Intel Xeon).", "r²SCAN+SOC single point with band energies (20 atoms, 16 k-points, bands at 10 k-points): 69 s on 16 vCPUs (Intel Xeon).", "Together these used 52 vCPU-minutes."]}}